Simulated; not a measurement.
{"title": "A matched pair for the selective deposition of Co: CCTBA, with no inhibitor, on Co(0001) and on SiO₂", "precursor": "CCTBA [dicobalt hexacarbonyl tert-butylacetylene]", "co-reactant": "H₂ [hydrogen]", "series": ["Selective deposition: CCTBA [dicobalt hexacarbonyl tert-butylacetylene], with no inhibitor, on two surfaces. The first is each member in turn, and the second is amorphous SiO₂ with 4.1 OH per nm²", "Selective deposition: each precursor, with no inhibitor, on two surfaces. The first is bare Co(0001), and the second is amorphous SiO₂ with 4.1 OH per nm²"], "method": "Plane-wave PAW DFT, on periodic slabs. Learned potentials quenched any glass and proposed the poses and paths, and r²SCAN+rVV10 refined the lowest, so it gives the structures, bond lengths and charges. The other functionals' energies are single points on those structures, with hybrids only where the slab has a gap. A lower pose or path may exist, and only a few sorts of first reaction were searched.", "known_errors": "Such calculations failed our test of whether they predict a measured selectivity. A kinetic rule, which we fixed beforehand, turned their energies into a call of growth on one surface, on the other, or with no selectivity. It was right for 22 of 50 published cases (44%), where always saying “no selectivity” is right for 25. Of the 25 selective cases it got 6 and had 3 backwards, and it called 9 of the other 25 selective. Where all the functionals agreed it was right for 19 of 38. On 24 further cases it got 11, as does that same guess. This tests the slabs, the energies and that rule together, and says nothing of any one energy's accuracy. The simpler comparisons of rates that are given here weren't tested themselves, and neither they nor the methods' agreement should be read as a forecast of whether or where a film grows. Each surface is one small, ideal patch, which is taken to stay as it is. A rate is that of the most reactive site that was found, however scarce, so a face with few such sites can seem as reactive as one with many. Steps, grain boundaries, dirt, later reactions, the precursor's decomposition in the gas and the growth of nuclei are left out, so a ratio of first steps' rates isn't a film's selectivity. This method's transition states missed our check against measurements: r²SCAN+rVV10 put 18 of 19, mostly of small molecules on silicon and metals, lower against the gas than experiments do, and was off by 0.38 eV on average (76% of their mean size, or 3.7 decades in a rate at 250 °C), and rev-vdW-DF2 by 0.30 eV (59%). A second check judged r²SCAN+rVV10's mean errors by pass marks that we fixed beforehand. Its measurements are mostly of small molecules, and its desorptions mostly of weakly bound ones, near 200 K. The 55 free-energy barriers to desorption from metals were 22% off, mostly too high, which passes, but is no better than guessing one value for all (rev-vdW-DF2 was 30% off, mostly too low, and misses). Without Au and Ag r²SCAN+rVV10's error is 32%, which would miss. The 31 on bare oxides and graphite were 18% off, which passes (rev-vdW-DF2 was 29% off, and misses). The 20 prefactors of desorption were 1.5 decades off, mostly too high, which only just passes, but is no better than guessing one value for all. The 16 free-energy barriers to a first reaction on metals were 26% off, mostly too low, which misses (rev-vdW-DF2 was 26% off, mostly too low, and misses). The 14 free-energy barriers to a layer's decomposition on metals were 51% off, mostly too high, which misses, and is no better than guessing one value for all (rev-vdW-DF2 was 50% off, and misses). The worst was four times too high, in a perfect layer that left its fragments no free site, and 3 more layers gave no value. The 10 chances that a precursor reacts at a collision were 4.2 decades off, too high in 8, which misses, and is no better than guessing one value for all (rev-vdW-DF2 was 4.0 decades off, too high in 8, and misses). About half of those references are our estimates from the dose that saturates a face, whereas the calculation is for its best site. The 12 chances that H₂ or CH₄ reacts at a collision with a metal were 1.6 decades off, too high in 12, which passes (rev-vdW-DF2 was 1.0 decades off, too high in 10, and passes). The 43 full layers' densities were 27% off, which misses. On metals the outcome was right for 42 of 43 molecules that react on heating, and 18 of 27 that leave whole, which misses. Another 5 of its slowest cases hadn't ended. No rate was checked for a precursor of Mo, Ru or Hf, on a native oxide, or for any precursor on a layer. The SiO₂ slab isn't in its lowest form. The values here count from the slab as it was prepared, unless they say otherwise.", "definitions": "Energies are electronic ones, in eV, with no zero-point term. A binding energy, a top and a reaction energy count from the surface and the molecule apart, and are negative where they lie lower. A reaction's top is its highest saddle, or what stands in for one, and its products may lie higher still. Its barrier is that top above the whole molecule's bound state, as it's given. No barrier was searched between that state and the gas or a path's start, so the desorption barrier is taken as the binding's size. A reaction's values are those of the site where its path was followed, and its product may lie lower at another. A table of the fastest reaction's rates takes each method's own fastest at each temperature. A star marks what is bound to the surface, and ·H a molecule or ligand that has taken up a hydrogen.", "rates": {"about": "Rates are by transition-state theory, from each named method's energies on r²SCAN+rVV10's structures, with a value for each temperature. The spread is the range of the methods' logarithms. rev-vdW-DF2 and optB88-vdW are close kin, so their agreement shows little. Gases are ideal, with their translation, rigid rotation, symmetry number and spin. Calculated vibrations are r²SCAN+rVV10's harmonic ones, of the whole molecule and of the surface's light atoms that it engages. A small imaginary one counts as real, and any under 50 cm⁻¹ is raised to that. Estimated vibrations come from a rule of ours, which turns a gas's rigid motions into soft vibrations and is fitted to calculated ones, so their prefactors are only typical ones. On 919 calculated states, most of them outside that fit, it misses the free energy's thermal part by 12% on average (about 13-fold in a rate at 280 °C), and by far more with bulky ligands, so it's shifted to match a like calculated state where there is one. Every site is taken to cover 0.2 nm², to match the calculated one, to ignore its neighbours and to trap each molecule that strikes it while it's empty. Desorption follows from that by detailed balance. “At once” marks a constant over kT/h, about 10¹³ s⁻¹, where this theory fails and no spread is given. A reaction's rate is how fast an unreacted site is converted for good, if that were its only reaction. A product can fall back until its by-product leaves, or until a further step uses it up, which is assumed to take a second. Only the time that a site spends unreacted is counted, so a rate can exceed that step's. An H atom that splits off an arriving molecule on a metal is assumed not to return. The rate includes the wait for a molecule, so it can't exceed the collisions, and methods that all reach that limit may still differ on the barrier. Tunnelling, other conformers and a weakly bound molecule's free gliding are left out, so the spread isn't the whole error. These are single steps on an ideal face, and not rates of growth.", "celsius": [150, 250, 350], "pressures_Pa": {"precursor": 10, "co-reactant": 100}}, "surfaces": {"Co(0001)": {"is": "bare Co(0001)", "work_function_eV": {"r²SCAN+rVV10": 5.1}}, "SiO₂": {"is": "amorphous SiO₂ with 4.1 OH per nm²", "note": "This is one patch of 1.5 nm² of one glass, whose sites differ from each other and from other patches'. It has strained small rings, and hollows about 5 Å deep.", "slab's_band_edges_from_the_vacuum_eV": {"r²SCAN+rVV10": {"highest_filled": -8.15, "lowest_empty": -1.93}, "HSE06-D3(BJ)": {"highest_filled": -9.09, "lowest_empty": -1.75}}}}, "precursor_on_the_clean_surfaces": {"Co(0001)": {"cell": "1.47 nm², 112 atoms before the gas, 3×3 k-points and 540 eV", "whole_molecule": {"held_by": "14 bonds between its C and the face's Co, 1 bond between its H and the face's Co, 6 bonds between its Co and the face's Co and 4 bonds between its O and the face's Co", "shortest_distances_Å": {"its C to the face's Co": 1.94, "its H to the face's Co": 1.62, "its Co to the face's Co": 2.41}, "its_most_stretched_bond": "C–Co, by 18%", "bader_charge_of_the_bound_molecule_e": -2.5, "binding_energy_eV": {"r²SCAN+rVV10": -4.59, "rev-vdW-DF2": -4.37, "optB88-vdW": -4.0, "spread": "0.59 eV (13%)"}, "vibrations": "calculated", "desorption": {"log10_prefactor_per_second_at_250_C": 21.4, "log10_rate_constant_per_second": {"r²SCAN+rVV10": [-34.6, -23.8, -16.6], "rev-vdW-DF2": [-32.0, -21.8, -14.9], "optB88-vdW": [-27.6, -18.2, -11.9], "spread": [7.0, 5.6, 4.7]}}}, "fastest_reaction_by_r²SCAN+rVV10_at_250_C": {"equation": "CCTBA → C₁₂H₉Co₂O₆* + H*, by C–H scission", "sort": "scission of one of its C–H bonds", "lengths_at_its_top_Å": {"C–H, parting": 1.48}, "bader_charge_of_the_gas's_atoms_at_its_end_e": -2.89, "barrier_eV": {"r²SCAN+rVV10": 0.39, "rev-vdW-DF2": 0.23, "optB88-vdW": 0.24, "spread": "0.16 eV (41%)"}, "top_eV": {"r²SCAN+rVV10": -4.19, "rev-vdW-DF2": -4.14, "optB88-vdW": -3.77, "spread": "0.42 eV (10%)"}, "reaction_energy_eV": {"r²SCAN+rVV10": -5.08, "rev-vdW-DF2": -4.8, "optB88-vdW": -4.45, "spread": "0.63 eV (12%)"}, "vibrations": "calculated and estimated", "log10_prefactor_per_second_at_250_C": 13.0}, "log10_rate_of_the_fastest_reaction_per_site_per_second": {"r²SCAN+rVV10": [4.1, 4.1, 4.0], "rev-vdW-DF2": [4.1, 4.1, 4.0], "optB88-vdW": [4.1, 4.1, 4.0], "spread": [0.0, 0.0, 0.0]}, "other_reactions": [{"equation": "CCTBA → Co₂(CO)₅(C₆H₁₀)* + CO*", "doubts": ["Some of these results are doubtful; see the notes after them."], "r²SCAN+rVV10": {"top_eV": -4.24, "reaction_energy_eV": -4.27}, "notes_on_the_results": {"doubts": ["Its top is a constrained structure, and no saddle.", "At 250 °C its product mostly falls back."]}}]}, "SiO₂": {"cell": "1.45 nm², 101 atoms before the gas, 1×1 k-points and 540 eV", "whole_molecule": {"held_by": "2 hydrogen bonds between its O and the face's H", "shortest_distances_Å": {"its O to the face's H": 2.08}, "bader_charge_of_the_bound_molecule_e": 0.0, "binding_energy_eV": {"r²SCAN+rVV10": -1.11, "rev-vdW-DF2": -0.89, "optB88-vdW": -1.36, "HSE06-D3(BJ)": -1.17, "ωB97M-V": -1.16, "spread": "0.47 eV (42%)"}, "vibrations": "calculated", "desorption": {"log10_prefactor_per_second_at_250_C": 19.5, "log10_rate_constant_per_second": {"r²SCAN+rVV10": [7.7, 9.9, 11.5], "rev-vdW-DF2": [10.2, 12.0, "at once"], "optB88-vdW": [4.7, 7.5, 9.4], "HSE06-D3(BJ)": [7.0, 9.4, 11.0], "ωB97M-V": [7.1, 9.5, 11.1], "spread": [5.5, 4.5, null]}}}, "fastest_reaction_by_r²SCAN+rVV10_at_250_C": {"equation": "CCTBA → Co₂(CO)₅(C₆H₁₀)* + CO", "doubts": ["Its top is the highest structure on the lowest way through all that DFT's search calculated, and may be no true saddle.", "Some of these results are doubtful; see the notes after them."], "sort": "loss of its CO to the gas", "lengths_at_its_top_Å": {"Co–C, parting": 3.62, "Co–O, forming": 3.87}, "barrier_eV": {"r²SCAN+rVV10": 1.8, "rev-vdW-DF2": 1.57, "optB88-vdW": 1.62, "HSE06-D3(BJ)": 1.52, "ωB97M-V": 1.48, "spread": "0.32 eV (18%)"}, "top_eV": {"r²SCAN+rVV10": 0.69, "rev-vdW-DF2": 0.68, "optB88-vdW": 0.26, "HSE06-D3(BJ)": 0.36, "ωB97M-V": 0.32, "spread": "0.43 eV (62%)"}, "reaction_energy_with_the_by_product_in_the_gas_eV": {"r²SCAN+rVV10": 0.64, "rev-vdW-DF2": 0.72, "optB88-vdW": 0.42, "HSE06-D3(BJ)": 0.54, "ωB97M-V": 0.4, "spread": "0.32 eV (50%)"}, "the_same_with_the_product_settled_to_a_lower_form_which_the_rates_do_not_use_eV": {"r²SCAN+rVV10": 0.29, "rev-vdW-DF2": 0.41, "optB88-vdW": -0.07, "HSE06-D3(BJ)": 0.12, "ωB97M-V": -0.03, "spread": "0.48 eV (166%)"}, "desorption_barrier_of_the_by_product_eV": {"r²SCAN+rVV10": 0.25, "rev-vdW-DF2": 0.21, "optB88-vdW": 0.34, "HSE06-D3(BJ)": 0.27, "ωB97M-V": 0.27, "spread": "0.13 eV (52%)"}, "vibrations": "calculated and estimated", "log10_prefactor_per_second_at_250_C": 15.2, "notes_on_the_results": {"doubts": ["An approximate top stands in for its transition state, so its rate is rough.", "Its top has no imaginary vibration among the atoms that were moved, so it's very flat, or needs more of the face to move."]}}, "log10_rate_of_the_fastest_reaction_per_site_per_second": {"r²SCAN+rVV10": [-9.4, -7.8, -6.6], "rev-vdW-DF2": [-9.3, -7.7, -6.5], "optB88-vdW": [-4.5, -3.7, -3.1], "HSE06-D3(BJ)": [-5.5, -4.6, -3.9], "ωB97M-V": [-5.0, -4.2, -3.6], "spread": [4.9, 4.1, 3.5]}, "other_reactions": [{"equation": "O–H* + CCTBA → O–Co₂(CO)₆(C₆H₁₀·H)*", "r²SCAN+rVV10": {"top_eV": 0.35, "reaction_energy_eV": -0.41}, "notes_on_the_results": {"doubts": ["At 250 °C its product mostly falls back."]}}]}}, "co_reactant_on_the_clean_surface": {"Co(0001)": {"cell": "0.84 nm², 64 atoms before the gas, 3×3 k-points and 510 eV", "whole_molecule": {"held_by": "2 bonds between its H and the face's Co", "shortest_distances_Å": {"its H to the face's Co": 1.62}, "its_most_stretched_bond": "H–H, by 18%", "bader_charge_of_the_bound_molecule_e": -0.08, "binding_energy_eV": {"r²SCAN+rVV10": -0.34, "rev-vdW-DF2": -0.27, "optB88-vdW": -0.21, "spread": "0.13 eV (38%)"}, "vibrations": "calculated", "desorption": {"log10_prefactor_per_second_at_250_C": 14.1, "log10_rate_constant_per_second": {"r²SCAN+rVV10": [10.8, 11.4, 11.9], "rev-vdW-DF2": [11.6, 12.1, 12.4], "optB88-vdW": [12.4, 12.7, 12.9], "spread": [1.6, 1.3, 1.0]}}}, "fastest_reaction_by_r²SCAN+rVV10_at_250_C": {"equation": "H₂ → H* + H*", "doubts": ["Some of these results are doubtful; see the notes after them."], "sort": "scission of its H–H bond", "lengths_at_its_top_Å": {"H–H, parting": 1.14}, "bader_charge_of_the_gas's_atoms_at_its_end_e": -0.71, "barrier_eV": {"r²SCAN+rVV10": 0.06, "rev-vdW-DF2": 0.06, "optB88-vdW": 0.09, "spread": "0.03 eV"}, "top_eV": {"r²SCAN+rVV10": -0.27, "rev-vdW-DF2": -0.21, "optB88-vdW": -0.11, "spread": "0.16 eV (59%)"}, "reaction_energy_eV": {"r²SCAN+rVV10": -1.28, "rev-vdW-DF2": -0.98, "optB88-vdW": -0.89, "spread": "0.39 eV (30%)"}, "vibrations": "calculated", "notes_on_the_results": {"doubts": ["By r²SCAN+rVV10 at 250 °C its H could return within a second, so its rate holds only if that H is carried off."]}}, "log10_rate_of_the_fastest_reaction_per_site_per_second": {"r²SCAN+rVV10": [6.3, 6.2, 6.2], "rev-vdW-DF2": [6.2, 6.2, 6.1], "optB88-vdW": [6.1, 6.0, 5.9], "spread": [0.2, 0.2, 0.3]}}}, "comparison": {"about": "These are calculated steps on ideal slabs, and no forecast of whether or where a film grows, even where the methods agree. A rule that we built on such steps called 22 of 50 published cases of selective deposition rightly (44%), where always saying “no selectivity” gets 25. What follows comes from the same states as the rates above. The precursor's uptake is how often an empty site gains it for at least a second. Where the bound molecule stays that long, every collision is assumed to count, less any that a calculated saddle before that state turns back. Otherwise it's the collisions times the chance of its likeliest reaction that leaves its central atom there. It has a range where a product can fall back or carry that atom off, or where the whole molecule, if it ignored its neighbours, would fill most sites but leaves within a second, as the further step that uses that state up takes a second or no time. Where r²SCAN+rVV10 has a by-product leave within that second, its calculated exit is the further step, and gives no range.", "log10_of_the_precursor's_uptake_on_Co(0001)_over_that_on_SiO₂": {"r²SCAN+rVV10": ["12.2 to 13.6", 11.8, 10.6], "rev-vdW-DF2": [13.5, 11.7, 10.5], "optB88-vdW": [8.5, 7.7, 7.2], "spread": [5.1, 4.1, 3.4]}, "at_250_C": "By r²SCAN+rVV10, on Co(0001) the precursor binds by 4.6 eV and stays, and is assumed to be taken up at every collision, which is an upper limit, as any barrier on its way in is left out. On SiO₂ the precursor is taken up by reacting (CCTBA → Co₂(CO)₅(C₆H₁₀)* + CO), at very roughly 10^-8 s⁻¹. On SiO₂ the top is approximate, so the rate is rough. Its calculated uptake is at least tenfold faster on Co(0001) by all 3 methods."}, "run_times": {"about": "Measured hours of all the calculations that this pair draws on, most of which other records share. A card is a GPU.", "programs": ["dft", "dft", "PET-MAD-S 1.6.0", "PET-OMat-S 1.0.0", "dft-python", "simple-dftd3 1.7"], "r²SCAN+rVV10": {"core_hours": 3526.89}, "rev-vdW-DF2": {"core_hours": 57.89}, "optB88-vdW": {"core_hours": 61.37}, "HSE06-D3(BJ)": {"core_hours": 45.1}, "ωB97M-V": {"core_hours": 226.24, "card_hours": 0.01}, "searches, and other runs": {"core_hours": 439.83, "card_hours": 0.11}}}